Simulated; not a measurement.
{"material": "amorphous SiO₂/largely crystalline HfO₂ with an oxide layer of 75% Pm and 25% Ce", "family": "dipole layers between amorphous silica and largely crystalline hafnia", "design": {"dopant": "Ce", "codopant": "Pm", "share": 75}, "added_cations_1e14_per_cm2": {"Ce": 1.81, "Pm": 5.44}, "method": "Learned potentials made this structure. NEP89 quenched the two films, and PET-MAD relaxed them, and then, with every mass set to 25 u, melted the middle of the stack at 5000 K, held it at 3200 K for 4.5 ps, cooled it to 1400 K in 9 ps and then to 100 K, and relaxed it. r²SCAN in our DFT code at 500 eV (PAW, Γ point, dipole correction) then relaxed it for up to 12 steps, towards 0.12 eV/Å. Atoms tagged 0 stayed where the potentials put them, and those tagged 2 moved as one body. The undoped stacks' and crystalline oxides' values were calculated beforehand in our DFT code, with the same PAW files. A threshold shift is the vacuum step of a blank, which is the same stack with a layer of HfO₂, less this stack's. The learned potential is poor for open 4f shells, so it melted La in place of Pm, and only the DFT relaxation tells the two apart. There Pm is trivalent, with its 4f electrons held in the core, so their levels are left out of the gap.", "check_against_measurements": "This method missed its check: for six elements, differences between mean shifts were 0.32 V off, where 0.25 was allowed and predicting no change gives 0.44. That supports a large change's direction, and not its size. The other quantities are unchecked. No measured shift was compared for Ce. No measured shift was compared for Pm.", "limits": "There is no silicon channel, gate metal or fixed charge, and the layer was put at the interface by hand. The potentials have no explicit long-range electrostatics. PET-MAD's energies favour large dipoles more than r²SCAN's do, so it probably exaggerates differences between layers. The slab's free faces can set its gap. The melt's height is fixed by an assumed volume for each oxide, which the added thickness mostly repeats.", "note": "This is one small glass. Its step scatters from glass to glass by 0.6 to 1.2 V, depending on the layer, so only the mean of many is a prediction. A state's shares are as our DFT code divides it among the atoms, and another division would give other shares.", "caution": "Some of these results are doubtful; see the notes after them.", "zero_of_the_shifts": "The blank only adds HfO₂ to HfO₂, which should shift nothing, yet its vacuum step lies 0.26 ± 0.05 V from that of the stack with no layer, for an unknown cause. So the zero of these shifts is unsure by about that much, and those from the blank were mostly more negative than the measured ones.", "threshold_shift_of_all_cells_V": {"mean": -0.546, "standard_error": 0.064, "cells": 127, "mean_from_the_stack_with_no_layer": -0.279}, "r2SCAN": {"vacuum_step_hafnia_less_silica_eV": -1.534, "slab_gap_eV": 1.699, "highest_filled_state_shares": {"O": 0.95, "Si": 0.0, "Hf": 0.04, "Pm": 0.0, "Ce": 0.0}, "lowest_empty_state_shares": {"O": 0.03, "Si": 0.0, "Hf": 0.0, "Pm": 0.0, "Ce": 0.96}, "threshold_shift_V": 0.244, "largest_force_left_eV_per_angstrom": 0.449, "dopants": {"Ce": {"effective_coordination_number": 4.63, "oxygen_bond_angstrom": 2.217, "share_of_its_oxygens_on_Si": 0.55, "share_of_its_oxygens_on_Hf": 0.36}, "Pm": {"effective_coordination_number": 5.26, "oxygen_bond_angstrom": 2.371, "share_of_its_oxygens_on_Si": 0.6, "share_of_its_oxygens_on_Hf": 0.36}}, "Si_O_Si_bridges": 41, "oxygens_on_one_Si": 14, "O_O_bonds": 0}, "structure_from_the_learned_potentials": {"cell_angstrom": [10.5, 10.5, 29.0], "elements": "O Si O Si O O O Si Si Si Si O O O O O O O Si O O O O O O O O Si Si O O O Si Si Si Si O O O O O Si O Si Si O O Si O O O Si Si Si O O Si O O O O O O O O O O Si Si O O Si O O O Hf Hf O O O O Hf Hf O O Hf O O O Hf Hf O Hf O O O O O O Hf Hf Hf O Hf Hf O O O O O O O O O Hf Hf Hf O O O O Hf Hf O O O Hf O O Hf O Hf Hf O Hf O O O O Hf O O O O Pm Pm O O Pm O O Ce O O O O O Pm O O Pm O O Ce Pm", "tags": "000111001000100001110011001000101100001100001110000111111100111110111110122111221122221221111121112222111211111111122221222222111121212122122222111111111111111111111", "positions_angstrom": [[5.39, 8.342, 5.665], [2.246, 3.444, 5.748], [2.34, 6.485, 7.733], [2.67, 9.305, 11.042], [8.219, 2.857, 10.631], [7.394, 0.908, 16.52], [1.194, 2.421, 5.031], [0.856, 8.887, 6.247], [7.801, 4.332, 9.897], [4.861, 2.137, 6.363], [2.404, 6.354, 6.103], [0.125, 1.775, 7.356], [9.743, 9.497, 10.266], [1.341, 10.381, 5.809], [5.27, 7.155, 7.98], [6.27, 3.005, 6.375], [5.158, 4.375, 8.223], [3.787, 3.008, 10.228], [2.746, 1.835, 10.75], [5.651, 6.645, 12.302], [3.773, 2.955, 5.456], [7.704, 4.504, 8.259], [9.549, 8.873, 12.838], [4.963, 4.229, 12.818], [3.962, 6.274, 5.735], [1.108, 8.76, 7.844], [2.496, 8.242, 9.843], [6.443, 4.4, 7.228], [5.823, 9.786, 6.278], [7.312, 9.922, 5.689], [7.531, 0.229, 10.196], [1.628, 7.661, 5.508], [9.706, 8.502, 14.408], [7.014, 1.679, 10.634], [0.986, 2.712, 8.336], [5.941, 8.342, 8.836], [6.418, 5.698, 6.236], [5.719, 9.681, 7.907], [3.276, 0.265, 10.65], [9.435, 9.885, 15.239], [4.353, 1.982, 7.914], [0.433, 1.247, 5.852], [5.031, 0.62, 5.805], [8.786, 10.09, 6.242], [10.188, 9.965, 11.795], [5.39, 8.457, 10.356], [3.631, 8.513, 12.142], [1.553, 7.498, 8.746], [9.752, 8.802, 5.979], [9.444, 0.815, 5.39], [1.853, 4.984, 5.413], [6.224, 5.093, 12.261], [0.09, 5.092, 10.113], [5.293, 8.185, 11.975], [1.31, 9.569, 11.888], [2.631, 2.223, 12.319], [7.612, 2.38, 15.766], [6.241, 2.347, 9.395], [0.121, 3.906, 8.983], [8.699, 10.322, 7.857], [7.577, 8.316, 9.062], [9.006, 5.263, 10.424], [0.601, 7.748, 14.792], [0.523, 6.553, 9.532], [1.552, 1.893, 9.632], [2.088, 3.343, 7.347], [0.83, 4.638, 11.459], [8.428, 9.697, 9.331], [4.834, 3.01, 9.026], [6.451, 4.825, 10.64], [5.934, 9.094, 13.121], [5.295, 6.881, 6.378], [8.595, 5.754, 18.034], [7.646, 0.53, 23.965], [7.318, 9.28, 22.152], [4.556, 5.662, 19.729], [7.112, 0.594, 18.591], [0.728, 7.608, 20.297], [10.087, 0.535, 23.914], [4.789, 9.287, 21.955], [0.387, 4.517, 14.301], [2.103, 3.803, 18.643], [0.956, 4.03, 22.44], [2.395, 4.029, 23.967], [4.836, 7.535, 23.914], [8.792, 5.78, 23.54], [0.798, 4.034, 20.247], [7.646, 4.03, 23.969], [2.069, 2.28, 22.153], [9.936, 2.23, 19.847], [7.244, 7.323, 18.403], [0.586, 2.552, 18.104], [7.374, 3.951, 18.593], [5.679, 0.522, 20.311], [2.396, 0.529, 23.966], [8.794, 4.098, 20.015], [4.38, 10.47, 15.41], [0.525, 0.552, 20.336], [7.318, 2.282, 22.153], [3.54, 5.78, 23.542], [3.541, 9.279, 23.54], [6.206, 4.032, 22.442], [0.867, 5.955, 18.182], [9.957, 5.83, 19.754], [9.664, 9.334, 19.864], [2.068, 9.28, 22.152], [5.988, 4.01, 20.31], [5.957, 7.559, 20.077], [9.212, 2.47, 15.391], [2.862, 9.792, 19.121], [3.277, 2.033, 18.429], [8.726, 7.454, 19.947], [7.191, 3.798, 16.484], [3.42, 3.999, 20.2], [3.423, 0.11, 17.194], [0.955, 0.53, 22.441], [8.792, 2.281, 23.542], [10.087, 4.036, 23.911], [10.041, 2.287, 21.956], [6.282, 7.49, 16.626], [7.647, 7.53, 23.966], [0.956, 7.53, 22.439], [8.791, 9.28, 23.541], [2.396, 7.529, 23.965], [10.04, 9.29, 21.955], [10.039, 5.789, 21.955], [4.577, 9.169, 19.842], [3.458, 7.359, 19.633], [8.499, 0.512, 20.105], [1.799, 7.952, 18.507], [2.068, 5.779, 22.152], [4.675, 2.378, 19.878], [6.205, 7.53, 22.441], [6.005, 2.366, 18.42], [6.205, 0.53, 22.44], [6.031, 5.555, 18.346], [7.318, 5.78, 22.154], [10.087, 7.535, 23.911], [3.416, 6.334, 14.672], [3.541, 2.279, 23.542], [4.791, 2.286, 21.958], [4.836, 4.034, 23.913], [4.837, 0.532, 23.913], [4.789, 5.789, 21.957], [2.47, 4.617, 13.211], [4.962, 5.271, 16.01], [6.095, 1.611, 11.93], [1.711, 0.564, 16.185], [9.382, 3.193, 12.913], [7.588, 4.754, 13.056], [6.769, 2.204, 14.413], [4.772, 2.006, 13.638], [5.305, 9.944, 18.085], [8.566, 7.473, 14.934], [3.513, 5.085, 17.909], [7.981, 9.252, 18.259], [2.845, 8.594, 16.878], [2.81, 8.498, 14.57], [8.553, 2.179, 18.309], [3.849, 3.278, 14.972], [6.728, 9.31, 15.322], [0.25, 9.234, 18.166], [9.885, 0.973, 12.208], [10.264, 0.83, 16.642], [9.904, 5.738, 15.814]]}, "structure_after_r2SCAN": {"cell_angstrom": [10.5, 10.5, 29.0], "elements": "O Si O Si O O O Si Si Si Si O O O O O O O Si O O O O O O O O Si Si O O O Si Si Si Si O O O O O Si O Si Si O O Si O O O Si Si Si O O Si O O O O O O O O O O Si Si O O Si O O O Hf Hf O O O O Hf Hf O O Hf O O O Hf Hf O Hf O O O O O O Hf Hf Hf O Hf Hf O O O O O O O O O Hf Hf Hf O O O O Hf Hf O O O Hf O O Hf O Hf Hf O Hf O O O O Hf O O O O Pm Pm O O Pm O O Ce O O O O O Pm O O Pm O O Ce Pm", "tags": "000111001000100001110011001000101100001100001110000111111100111110111110122111221122221221111121112222111211111111122221222222111121212122122222111111111111111111111", "positions_angstrom": [[5.39, 8.342, 5.665], [2.246, 3.444, 5.748], [2.34, 6.485, 7.733], [2.722, 9.266, 11.019], [8.137, 2.821, 10.695], [7.01, 0.926, 15.979], [1.194, 2.421, 5.031], [0.856, 8.887, 6.247], [7.759, 4.31, 9.915], [4.861, 2.137, 6.363], [2.404, 6.354, 6.103], [0.125, 1.775, 7.356], [9.834, 9.528, 10.122], [1.341, 10.381, 5.809], [5.27, 7.155, 7.98], [6.27, 3.005, 6.375], [5.158, 4.375, 8.223], [3.807, 2.998, 10.204], [2.767, 1.813, 10.695], [5.83, 6.78, 12.359], [3.773, 2.955, 5.456], [7.704, 4.504, 8.259], [9.461, 8.774, 12.547], [5.196, 4.423, 13.169], [3.962, 6.274, 5.735], [1.108, 8.76, 7.844], [2.526, 8.187, 9.847], [6.443, 4.4, 7.228], [5.823, 9.786, 6.278], [7.312, 9.922, 5.689], [7.56, 0.227, 10.211], [1.628, 7.661, 5.508], [9.354, 8.431, 14.119], [6.922, 1.649, 10.565], [0.986, 2.712, 8.336], [5.941, 8.342, 8.836], [6.418, 5.698, 6.236], [5.719, 9.681, 7.907], [3.251, 0.233, 10.596], [9.045, 9.842, 14.882], [4.353, 1.982, 7.914], [0.433, 1.247, 5.852], [5.031, 0.62, 5.805], [8.786, 10.09, 6.242], [10.231, 9.899, 11.67], [5.326, 8.448, 10.312], [3.685, 8.54, 12.162], [1.553, 7.498, 8.746], [9.752, 8.802, 5.979], [9.444, 0.815, 5.39], [1.853, 4.984, 5.413], [6.381, 5.221, 12.389], [0.072, 5.103, 10.083], [5.358, 8.264, 11.935], [1.339, 9.439, 11.882], [2.622, 2.204, 12.256], [7.478, 2.329, 15.248], [6.317, 2.405, 9.274], [0.121, 3.906, 8.983], [8.699, 10.322, 7.857], [7.572, 8.32, 9.089], [8.992, 5.215, 10.426], [0.162, 7.583, 14.593], [0.478, 6.572, 9.503], [1.557, 1.882, 9.613], [2.088, 3.343, 7.347], [0.84, 4.621, 11.391], [8.437, 9.699, 9.315], [4.849, 3.009, 9.006], [6.483, 4.822, 10.781], [6.077, 9.343, 12.845], [5.295, 6.881, 6.378], [8.301, 5.697, 17.447], [7.288, 0.467, 23.383], [6.96, 9.217, 21.57], [4.234, 5.598, 19.138], [6.796, 0.536, 18.059], [0.397, 7.566, 19.716], [9.729, 0.472, 23.332], [4.432, 9.223, 21.373], [0.201, 4.334, 14.112], [1.783, 3.795, 18.034], [0.598, 3.967, 21.858], [2.038, 3.966, 23.385], [4.479, 7.472, 23.332], [8.434, 5.717, 22.958], [0.464, 3.955, 19.659], [7.288, 3.967, 23.387], [1.711, 2.217, 21.571], [9.632, 2.174, 19.286], [6.923, 7.251, 17.86], [0.321, 2.423, 17.565], [7.063, 3.881, 18.048], [5.357, 0.469, 19.734], [2.038, 0.466, 23.384], [8.468, 4.049, 19.455], [4.236, 10.519, 14.944], [0.201, 0.484, 19.748], [6.96, 2.218, 21.571], [3.183, 5.716, 22.96], [3.184, 9.216, 22.958], [5.848, 3.968, 21.86], [0.605, 5.854, 17.684], [9.645, 5.765, 19.169], [9.351, 9.251, 19.288], [1.71, 9.217, 21.57], [5.642, 3.939, 19.741], [5.629, 7.477, 19.51], [9.102, 2.371, 15.054], [2.576, 9.779, 18.574], [2.983, 1.973, 17.807], [8.401, 7.389, 19.373], [7.013, 3.763, 15.919], [3.073, 3.936, 19.594], [3.175, 0.072, 16.649], [0.597, 0.467, 21.859], [8.434, 2.218, 22.96], [9.729, 3.972, 23.329], [9.683, 2.224, 21.374], [5.895, 7.38, 16.116], [7.289, 7.467, 23.384], [0.598, 7.467, 21.856], [8.434, 9.217, 22.959], [2.038, 7.466, 23.383], [9.682, 9.226, 21.373], [9.682, 5.726, 21.373], [4.249, 9.102, 19.268], [3.131, 7.3, 19.066], [8.184, 0.424, 19.541], [1.489, 7.818, 17.924], [1.71, 5.716, 21.57], [4.337, 2.314, 19.287], [5.848, 7.467, 21.859], [5.697, 2.312, 17.86], [5.847, 0.466, 21.858], [5.742, 5.469, 17.789], [6.961, 5.716, 21.572], [9.729, 7.472, 23.329], [3.079, 6.256, 14.269], [3.183, 2.216, 22.96], [4.433, 2.223, 21.376], [4.478, 3.971, 23.331], [4.479, 0.469, 23.331], [4.432, 5.726, 21.375], [2.226, 4.425, 13.198], [4.732, 5.274, 15.484], [5.738, 1.558, 11.616], [1.465, 0.36, 15.559], [9.374, 3.0, 12.727], [7.819, 4.952, 13.15], [6.939, 2.203, 13.751], [4.72, 1.952, 13.512], [5.033, 9.854, 17.518], [8.102, 7.507, 14.519], [3.227, 5.063, 17.34], [7.664, 9.19, 17.642], [2.609, 8.526, 16.381], [2.307, 8.304, 14.196], [8.249, 2.11, 17.773], [3.636, 3.172, 14.797], [6.475, 9.296, 15.046], [-0.035, 9.164, 17.599], [10.012, 0.898, 12.14], [10.082, 0.687, 16.226], [9.148, 5.557, 15.127]]}, "notes_on_the_results": {"known_limit": "Where our DFT code holds a lanthanide's 4f shell in the core, it uses pslibrary's PAW files with an added f projector. That projector was set by agreement with VASP, so a repeat in VASP isn't wholly independent. "}, "run_times": ["melt and quench of 2 cells with the learned potential PET-MAD, 64 runs (165 atoms): 2,588 to 6,067 s each on 4 vCPUs (AMD EPYC, Intel Xeon).", "r²SCAN relaxation in our DFT code, 128 runs (165 atoms): 529 to 2,604 s each on 16 vCPUs (AMD EPYC, Intel Xeon).", "HSE06 single point in our DFT code, 4 runs (165 atoms): 817 to 1,322 s each on 16 vCPUs (AMD EPYC, Intel Xeon)."]}